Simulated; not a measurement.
{"step": "Al(N(CH3)2)2(Cp)* → Al(N(CH3)2)2* + (Cp)*", "abbreviations": {"Cp": "cyclopentadienyl, C5H5"}, "face": "Ni₂Al₃(10-11)", "about": "Part of a network of reactions for the thermal atomic layer deposition of Ni2Al3 on itself. The slab was cut from the crystal at rev-vdW-DF2's lattice (a = 4.023, c = 4.895 Å), and is 8.5 Å thick, with its lowest 56% of atoms held and Al outermost. In rev-vdW-DF2 it had the lowest surface energy of 27 endings of 9 low-index faces that aren't polar, each in its smallest cell, at chemical potentials midway between those of the film's equilibria with its two neighbouring solids. In rev-vdW-DF2's tests of this slab with Cl, CO and an adatom, a finer k-mesh than the energies' moved an energy of adsorption by up to 0.01 eV (0.9%), a wider cell (where the site was the same) by 0.01 eV (0.9%), and more held layers by 0.04 eV (2.9%), where the percentages are of those energies' mean size.", "method": "Plane-wave PAW DFT in our DFT code. rev-vdW-DF2 made the structures and vibrations, from starts that learned potentials proposed, and r²SCAN+rVV10, optB88-vdW and RPBE are single points on those structures. optB88-vdW is close kin to rev-vdW-DF2, so their agreement shows little, and RPBE has no dispersion, so it binds large fragments too weakly. A star marks what is adsorbed. Each fragment is alone in its cell on a clean face, where a film that grows is crowded and rough. Energies are electronic, with no zero-point energy unless they say so. The slab is Al96Ni48, with its lowest 80 atoms held, in a cell of 1.93 nm² by 25 Å, with a dipole correction. Its k-mesh is 2×2 shifted for structures and 3×3 for energies, which are extrapolated from a Gaussian smearing of 0.2 eV. Each energy had a search for lower electronic states. rev-vdW-DF2's also tested for a magnet, and the other methods have spin only where it found one. Wavenumbers are with the slab held still, so by the reduced mass the stretch of a bond to one of its atoms is too low, by up to about half where that atom is much the lighter. Reactants and products are each at their lowest found, and apart, from runs that aren't among those timed here. Free molecules and solids were relaxed in rev-vdW-DF2 too, in cells and meshes of their own, and each method has one cutoff for them and the slab. Atoms count as bonded within 1.22 times the sum of their covalent radii plus 0.1 Å, and hollows of different stacking aren't told apart.", "search": "The learned potential PET-MAD began 32 scans, and refined the lowest, which it also tried at 24 other places. Another learned potential climbed from 32 copies of the lowest tops. DFT tried 2 of the lowest paths, and a lower one may exist. Moves between sites and conformers are taken to be faster than the step. One calculator jumped between all these structures, which is the likely cause of any warning on its trajectory's energy.", "known_errors": ["Against 15 barriers of small molecules on Ru, Rh, Ir and NiAl, derived from measurements (three are those of functionals that match molecular beams, one of them RPBE), the mean absolute error was 0.41 eV (46% of the mean size) in rev-vdW-DF2, 0.50 (55%) in r²SCAN+rVV10, 0.35 (39%) in optB88-vdW and 0.16 (18%) in RPBE. On average rev-vdW-DF2 put the 7 from the gas 0.56 eV (77%) too low, the 5 splittings on the surface 0.29 eV (31%) too low and the 3 recombinations 0.28 eV (22%) too high. In rev-vdW-DF2, 29 differences between them of over 0.2 eV (0.87 on average) were 58% off, and 86% had the right sign. So rev-vdW-DF2 missed our pass mark (0.2 eV and 25%, with differences under 50% off and 85% right in sign). RPBE met it. Trends between faces are barely tested. No measured case had a halogen, a precursor or a large ligand, or was on Mo or a silicide.", "In all 26 whole reactions that were checked against tabulated enthalpies (of metal halides, carbonyls and RuO₄), all four methods put the way from the gaseous precursor to the film too far uphill, by a mean 1.6 to 1.9 eV a molecule (47% to 57% of the mean size). Their spread doesn't show this error, and how it's shared among the steps is unknown.", "A random 162 steps were searched again on PET-MAD alone, about three times as hard and from another seed. In rev-vdW-DF2 its top was over 0.1 eV lower (about 14% of a typical barrier) in 24, and that much higher in 11. Only 10 of the lower ones were converged saddles that lead to the products, and those were at most 0.5 eV lower.", "As a test of the program alone, VASP made r²SCAN+rVV10 single points on the same structures for 1099 steps of smaller fragments without spin. Its barriers differed from our DFT code's by a mean 0.004 eV (0.6% of their mean size), and by at most 0.03."], "outcome": "The top is a saddle that was converged on DFT's forces, with a negative curvature along its mode. DFT relaxations from its two sides gave the structures before and after it. Those could stop at 0.05 eV/Å, so either may be a shelf and no true minimum.", "top_above_the_reactants_eV": {"rev-vdW-DF2": 0.57, "r²SCAN+rVV10": 0.48, "optB88-vdW": 0.63, "RPBE": 0.59, "range": "0.15 eV, 26% of their mean size (0.15 eV without RPBE)"}, "top_above_the_free_molecule_eV": {"rev-vdW-DF2": -2.8, "r²SCAN+rVV10": -3.04, "optB88-vdW": -2.78, "RPBE": -0.7, "range": "2.34 eV, 100% of their mean size (0.26 eV without RPBE)", "signs": "agree"}, "reaction_energy_eV": {"rev-vdW-DF2": -0.34, "r²SCAN+rVV10": -0.33, "optB88-vdW": -0.32, "RPBE": -0.55, "range": "0.23 eV, 60% of their mean size (0.02 eV without RPBE)", "signs": "agree"}, "rates": {"about": "By transition-state theory, at kT/h over the highest in free energy of the top and the two sides, with no tunnelling, diffusion or count of equivalent paths. Where two fragments meet, a constant is per site, and is to be multiplied by both coverages. The adsorbate's atoms vibrate harmonically on a rigid slab, with imaginary modes and those under 50 cm⁻¹ raised to that, which understates the entropy of what is loosely bound.", "°C": [200, 300, 400], "forward": {"rev-vdW-DF2_zero_point_change_to_the_top_eV": -0.03, "rev-vdW-DF2_prefactor_over_the_top_at_300_°C_per_s": "1.2e+13", "log10_rate_constant_per_s": {"rev-vdW-DF2": [7.4, 8.4, 9.1], "r²SCAN+rVV10": [8.3, 9.2, 9.8], "optB88-vdW": [6.7, 7.8, 8.7], "RPBE": [7.1, 8.2, 9.0], "range": [1.6, 1.4, 1.1], "range_without_RPBE": [1.6, 1.4, 1.1]}}, "backward": {"rev-vdW-DF2_zero_point_change_to_the_top_eV": 0.0, "rev-vdW-DF2_prefactor_over_the_top_at_300_°C_per_s": "3.2e+12", "log10_rate_constant_per_s": {"rev-vdW-DF2": [2.8, 4.5, 5.7], "r²SCAN+rVV10": [3.8, 5.3, 6.4], "optB88-vdW": [2.3, 4.1, 5.4], "RPBE": [0.3, 2.5, 4.0], "range": [3.5, 2.8, 2.4], "range_without_RPBE": [1.5, 1.2, 1.0]}}, "from_the_gas": {"about": "Of an ideal gas that is trapped at every collision, and then either leaves or takes this step, on 15 sites a nm².", "collisions_per_site_and_s_at_10_Pa": [6000.0, 5500.0, 5000.0], "log10_chance_per_collision": {"rev-vdW-DF2": [0.0, 0.0, 0.0], "r²SCAN+rVV10": [0.0, 0.0, 0.0], "optB88-vdW": [0.0, 0.0, 0.0], "RPBE": [-1.8, -3.1, -3.9], "range": [1.8, 3.1, 3.9], "range_without_RPBE": [0.0, 0.0, 0.0]}}}, "in_rev-vdW-DF2": {"apart": {"Al(N(CH3)2)2(Cp)*": "Al to 3 Al; N to 1 Al (×2); C to 1 Al (×4)", "Al(N(CH3)2)2*": "Al to 3 Al and 1 Ni; N to 1 Al (×2)", "(Cp)*": "C to 1 Al (×3)"}, "along_the_path": {"before": {"eV_against_the_top_on_the_structures_mesh": -0.56, "parting_Al1–C20_Å": 2.03, "bonded": "Al to 3 Al; N to 1 Al (×2); C to 1 Al (×4)"}, "top": {"eV_against_the_top_on_the_structures_mesh": 0.0, "parting_Al1–C20_Å": 2.86, "bonded": "Al to 4 Al and 1 Ni; N to 1 Al (×2); C to 1 Al (×5)"}, "after": {"eV_against_the_top_on_the_structures_mesh": -0.2, "parting_Al1–C20_Å": 3.7, "bonded": "Al to 4 Al and 1 Ni; N to 1 Al (×2); C to 1 Al (×5)"}}, "at_the_top": {"bonds_to_the_slab_Å": {"Al1–Ni(s)": [2.48], "Al1–Al(s)": [2.56, 2.59, 2.59, 2.9], "N6–Al(s)": [2.13], "N15–Al(s)": [2.13], "C20–Al(s)": [2.18], "C22–Al(s)": [2.07], "C24–Al(s)": [2.55], "C26–Al(s)": [2.54], "C28–Al(s)": [2.07]}, "own_bonds_Å": {"Al1–N6": 1.92, "C2–N6": 1.48, "N6–C7": 1.48, "Al1–N15": 1.92, "C11–N15": 1.48, "N15–C16": 1.48, "C20–C22": 1.58, "C22–C24": 1.48, "C24–C26": 1.37, "C20–C28": 1.58, "C26–C28": 1.48}, "bader_charge_e": -2.01, "bader_charges_e": {"Al1": 1.83, "C2": 0.28, "N6": -1.51, "C7": 0.3, "C11": 0.28, "N15": -1.51, "C16": 0.3, "C20": -0.59, "C22": -0.54, "C24": -0.18, "C26": -0.18, "C28": -0.54}, "work_function_eV": {"clean": 3.88, "with_it": 3.22}, "d_band_centre_of_the_bonded_atoms_when_clean_eV": -2.23, "largest_move_of_a_slab_atom_Å": 0.4, "wavenumbers_cm-1": "55i 94 105 111 128 131 154 157 173 191 197 211 237 244 245 247 255 266 278 301 353 353 374 409 414 515 525 556 588 672 744 746 787 826 884 888 896 898 934 977 1007 1013 1014 1033 1073 1076 1077 1093 1096 1127 1132 1137 1202 1203 1218 1228 1312 1380 1380 1405 1407 1414 1419 1428 1430 1435 1439 1449 1450 1487 2827 2880 2882 2894 2900 2939 2941 2948 2950 2959 2962 2965 2966 3066 3067 3068 3084", "structure_Å": "Al1 0.00 0.00 1.56; C2 -2.42 -0.72 2.93; H3 -2.76 0.19 2.41; H4 -2.20 -0.46 3.98; H5 -3.25 -1.45 2.92; N6 -1.22 -1.29 2.27; C7 -0.80 -2.46 3.07; H8 0.02 -2.98 2.56; H9 -0.47 -2.16 4.08; H10 -1.64 -3.17 3.17; C11 -0.26 2.51 2.93; H12 0.10 3.56 2.92; H13 -1.22 2.48 2.41; H14 -0.41 2.20 3.98; N15 0.73 1.62 2.27; C16 1.97 1.67 3.07; H17 2.77 1.12 2.56; H18 1.82 1.25 4.08; H19 2.30 2.72 3.17; C20 2.34 -1.57 2.04; H21 1.85 -1.24 2.98; C22 3.84 -1.07 2.05; H23 4.06 -0.26 2.76; C24 4.64 -2.28 2.34; H25 5.70 -2.25 2.60; C26 3.87 -3.42 2.34; H27 4.25 -4.41 2.59; C28 2.45 -3.14 2.05; H29 1.79 -3.65 2.76; Ni(s) -0.16 0.11 -0.91; Al(s) 1.70 -1.12 0.01; Al(s) -1.31 -1.77 0.19; Al(s) 1.13 1.88 0.19; Al(s) -2.03 1.36 -0.01; Al(s) 4.34 -0.47 0.13; Al(s) 5.00 -3.35 0.06; Al(s) 2.08 -3.82 0.12"}}, "notes": ["Whatever has over nine atoms other than H is in a wider cell than the rest. Each energy is taken against its own cell's clean slab.", "No barrier was sought between the gas and its adsorbed state."], "doubts": ["Some of these results are doubtful; see the notes after them."], "notes_on_the_results": {"doubts": ["Al(N(CH3)2)2(Cp)* has a ring that lies on the slab, and holds its Al by only one carbon, so it's well on the way to splitting."]}, "run_times": ["a search for a fragment's poses with the learned potential PET-MAD (173 atoms): 2,642 s on 16 vCPUs (Intel Xeon).", "a search for a step's saddles with the learned potential PET-MAD (173 atoms): 1,331 s on 16 vCPUs (AMD EPYC).", "rev-vdW-DF2 search for a saddle and its ends in our DFT code, with the learned potential PET-MAD choosing the steps (173 atoms): 2,303 s on 16 vCPUs (Intel Xeon).", "rev-vdW-DF2 relaxation of a slab in our DFT code (144 atoms): 128 s on 16 vCPUs (Intel Xeon).", "rev-vdW-DF2 single point on a slab in our DFT code, with a search for lower electronic states, 3 runs (144 to 173 atoms): 90 to 850 s each on 16 vCPUs (AMD EPYC, Intel Xeon).", "r²SCAN+rVV10 single point on a slab in our DFT code, with a search for lower electronic states, 2 runs (144 to 173 atoms): 325 to 366 s each on 16 vCPUs (AMD EPYC, Intel Xeon).", "optB88-vdW single point on a slab in our DFT code, with a search for lower electronic states, 2 runs (144 to 173 atoms): 183 to 227 s each on 16 vCPUs (AMD EPYC, Intel Xeon).", "RPBE single point on a slab in our DFT code, with a search for lower electronic states, 2 runs (144 to 173 atoms): 70 to 75 s each on 16 vCPUs (AMD EPYC).", "searches for saddles and their ends with a learned potential, and not DFT (173 atoms): 36 s on one shared H100.", "rev-vdW-DF2 force constants of an adsorbate by finite differences in our DFT code, 5 runs (173 atoms): 1,267 to 3,737 s each on 16 vCPUs (AMD EPYC, Intel Xeon)."]}